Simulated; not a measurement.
{"formula": "CeOsSi3", "space_group": "I4mm", "property": "altermagnetism and spin splitting", "method": {"name": "r²SCAN", "program": "dft", "known_error": "Its classing of a given order agreed with a second analysis for all 137 antiferromagnets in our tests, so it is as sure as the calculated order and structure."}, "notes": ["The values leave out spin–orbit coupling.", "The remaining notes are on the crystal's structure and ground state.", "r²SCAN leaves the 4f electron of trivalent Ce at the Fermi level, which can make an insulator a metal. A partly filled 4f shell has several states in r²SCAN, and a calculation can end in one that is up to 0.1 eV per atom above the lowest.", "r²SCAN can give a metal moments that are too large, or that the real one lacks, and can choose the wrong order."], "caution": "The crystal's structure or ground state is in some doubt; see the notes after the results.", "structure": {"cell": {"a": 4.211, "c": 9.985}, "sites": [["Ce", "2a", 0, 0, 0], ["Os", "2a", 0, 0, 0.3391], ["Si", "2a", 0, 0, 0.5734], ["Si", "4b", 0, 0.5, 0.2314]], "relaxed_in": "r²SCAN", "starting_structure": "a calculated one from the Materials Project"}, "values": {"is_altermagnet": false, "largest_spin_moment_within_a_sphere_μB": 0.67}, "ground_state": {"method": "r²SCAN", "program": "dft", "energy_above_hull_meV_per_atom": 0, "magnetic_order": "antiferromagnetic", "kind_of_order_is_decided_in_this_method": false}, "notes_on_the_results": {"notes": ["In the calculated order, spins are parallel out to 4.21 Å, and opposed in all of the Ce–Ce pairs at 5.81 Å and in none at 5.96 Å. The real crystal's pattern can be another.", "It isn't an altermagnet, since a translation takes one spin's atoms to the other's, which makes the two spins' bands the same at every k-point. None of the orders that were searched is one.", "The remaining notes are on the crystal's structure and ground state.", "The magnetic order is undecided, since the lowest states are too close to rank with confidence."]}}